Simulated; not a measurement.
{"formula": "HgNi2TeO6", "space_group": "R3", "property": "effective masses", "method": {"name": "r²SCAN+U without spin–orbit coupling or phonons, as the bare bands' conductivity masses, averaged over each edge's carriers at 300 K", "program": "The DFT code and BoltzTraP2 26.3.1", "known_error": "We have no test on magnets, whose masses depend strongly on the functional and the U."}, "notes": ["A carrier's mass is the harmonic mean over directions.", "The distance to the next band is the least at one k-point, among the states within 0.1 eV of the edge.", "A density-of-states mass is that of one band with both spins which would hold as many carriers.", "Spin–orbit coupling on its heavy atoms can change the masses markedly.", "The moments are held in their order, which a real crystal may have lost at 300 K. Another order, even of nearly the same energy, can halve or double a heavy mass.", "These masses can depend strongly on the U, and with the same U two codes differed by a quarter in one of our tests. Real carriers in such a crystal may hop as small polarons, which are left out.", "Coordinates of k are in the reciprocal axes of the conventional cell.", "The remaining notes are on the crystal's structure and ground state.", "In our tests on oxides of divalent Mn or Ni, the gap in r²SCAN with a U was mostly too narrow, by up to 1.8 eV.", "r²SCAN+U can choose the wrong magnetic order, or give one to a crystal that really has none."], "caution": "Some of these results are doubtful; see the notes after them.", "structure": {"cell": {"a": 5.296, "c": 14.253}, "sites": [["Hg", "3a", 0, 0, 0], ["Ni", "3a", 0, 0, 0.2215], ["Ni", "3a", 0, 0, 0.7378], ["Te", "3a", 0, 0, 0.5361], ["O", "9b", 0.0145, 0.3423, 0.1397], ["O", "9b", 0.082, 0.7176, 0.2944]], "relaxed_in": "r²SCAN+U (U = 2.4 eV on Ni)", "starting_structure": "a calculated one from the Alexandria database"}, "values": {"electron_mass_mₑ": 0.3, "electron_masses_by_direction_mₑ": {"in the ab plane": 0.3, "along c": 0.29}, "electron_density_of_states_mass_mₑ": 0.27, "effective_density_of_conduction_states_at_300_K_per_cm3": 3.5e+18, "conduction_bottom_at": "Γ", "distance_to_the_next_conduction_band_of_its_spin_eV": 2.59, "distance_to_the_conduction_bottom_of_the_other_spin_eV": 0.01, "hole_mass_mₑ": 2.9, "hole_masses_by_direction_mₑ": {"in the ab plane": 2.3, "along c": 5.7}, "hole_density_of_states_mass_mₑ": 3.7, "effective_density_of_valence_states_at_300_K_per_cm3": 1.8e+20, "valence_top_at": "zone-boundary point k = (0, 0, 1.5)", "distance_to_the_next_valence_band_of_its_spin_eV": 0.0, "distance_to_the_valence_top_of_the_other_spin_eV": 0.22}, "ground_state": {"method": "r²SCAN+U", "program": "dft", "energy_above_hull_meV_per_atom": 32, "magnetic_order": "ferrimagnetic"}, "notes_on_the_results": {"notes": ["Two bands of one spin meet at the valence top, to within 5 meV.", "The gap of these bands, 1.23 eV, is well under HSE06's, 2.19, but HSE06 can overstate the gaps of such compounds, so either may be the nearer.", "The remaining notes are on the crystal's structure and ground state.", "Its opposed Ni moments are equal, as in an antiferromagnet, and it counts as ferrimagnetic only because no symmetry relates their sites."]}, "run_times": {"this_property": ["r²SCAN+U single point with band energies, 5 runs (10 atoms, 7×7×7 k-mesh, spin-polarised): from 16 s (bands at 78 k-points) to 46 s (bands at 320 k-points) on 16 vCPUs (Intel Xeon), summing to 3.0 min.", "BoltzTraP2, band interpolation and Boltzmann transport (10 atoms, 6 bands, 598 irreducible k-points): 12 s on 4 vCPUs (AMD EPYC).", "Together these used 49 vCPU-minutes."]}}